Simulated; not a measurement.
{"film": "WSi2", "face": "tetragonal WSi₂(112)", "precursor": "WOF4", "co_reactants": ["SiH4", "H2"], "about": "A calculated cycle of thermal atomic layer deposition (ALD), in growth on one face of the film itself, so it says nothing of nucleation on another material. Its values are calculated, and use a measurement only where they say so. The precursor and the process may never have been tried, and volatility wasn't calculated. * marks an adsorbed species, (g) a gas and (s) a solid. Formulas show which atoms are joined, and no multiple bonds.", "caveat": "In rev-vdW-DF2's tests of this slab with Cl, CO and an adatom, a finer k-mesh than the energies' moved an energy of adsorption by up to 0.005 eV (0.3%), a wider cell (where the site was the same) by 0.04 eV (2.4%), and more held layers by 0.09 eV (5.5%), where the percentages are of those energies' mean size. Its outer atoms shift off their symmetric places, in patterns that lie within 0.02 eV a cell of one another. The film is taken to be this form of the crystal, though it may grow in another, or be amorphous.", "series": ["Thermal ALD on tetragonal WSi₂(112) with SiH4 and then H2, in which the metal's precursor changes", "Thermal ALD on tetragonal WSi₂(112) from WOF4, in which the co-reactant changes", "Thermal ALD from WOF4 and SiH4 and then H2, in which the film or its face changes"], "conditions": "WOF4 at 10 Pa for 2 s, then SiH4 at 100 Pa for 10 s, then H2 at 100 Pa for 10 s, each followed by 5 s in vacuum.", "method": {"slab": "The slab was cut from the crystal at rev-vdW-DF2's lattice (a = 3.226, c = 7.858 Å), and is 8.4 Å thick, with its lowest 57% of atoms held and Si outermost. In rev-vdW-DF2 it had the lowest surface energy of 19 endings of 9 low-index faces that aren't polar, each in its smallest cell, at chemical potentials midway between those of the film's equilibria with its two neighbouring solids.", "dft": "Plane-wave PAW DFT in our DFT code. Each adsorbed fragment and each step was calculated alone on a slab about 11 to 14 Å wide. Learned potentials proposed poses and paths, and rev-vdW-DF2 gave the structures and the adsorbates' harmonic vibrations. r²SCAN+rVV10, optB88-vdW and RPBE are single points on those. optB88-vdW is close kin to rev-vdW-DF2, so their agreement shows little. RPBE has no dispersion, and can leave a molecule unbound on those structures, which acts as a false barrier to its landing, so its kinetics means little for bulky precursors.", "network": "The steps were listed by rule: the loss of each ligand, the scissions of small fragments, chosen transfers of H and of ligands, and the ways to volatile products. A step outside that list may be faster. A metal complex or silane that any of our cycles doses is taken only in the pose in which it lands, even where a step makes it on the face. Some have a form that is lower by 0.2 to about 2 eV, so such a step can be far too slow.", "rates": "Harmonic transition-state theory, on the adsorbates' own modes less a saddle's lowest, with those under 50 cm⁻¹ raised to that, and ideal gases with their full entropy. There's no tunnelling, and equivalent paths count once. Diffusion and a molecule's landing in its adsorbed state are assumed to have no barrier. An atom joins or leaves a solid, with no barrier, as a bare adatom. On a flat face a lone one usually lies well above the solid, so the last ligand may leave more easily at a real step or island. A metal atom can also do so with one of the face's O, as at a kink, and in a further run with one halogen. Either can give etching, which may or may not be real. Where DFT's layers of a compound film's own elements, or of Al or Zn, gather into islands, atoms also pass straight between those and the solids, which can speed etching as well as growth, though a step's values are a lone adatom's. Other atoms first have to leave theirs.", "simulation": "Our own mean-field rate equations, with 15 sites a nm² and nothing fitted to measurements, ran from the clean face for up to 100 cycles. Residues can go on building up for thousands, so even a growth that isn't marked as still changing may later fall, or stop. By-products never return, one with a metal, Si or B but no C or H leaves no faster than its vapour pressure in that functional allows (where it isn't also a reactant, and the calculated solids and 100 Pa of O2 can make it up; RPBE's is often many powers of ten above the others', and can give false etching), and the face keeps its structure. In a cycle, residues stay on top and block the face, and a solid that their chemical potentials favour is only noted. The precursor was also run by itself, on the steps that all its cycles on this face share, and once more with its metal's carbides, nitrides, oxides and phosphides free to grow and one atomic layer of the film within reach. Any carbon of its own can also become graphite, with no barrier, in a third such run, and in no other. In those three its own O, and its N except on a nitride, are crowded as its other fragments are. No other solid has a surface of its own, so the model can miss the growth of an oxide that ends a real window. The cycles ended sooner only where they repeated exactly, or were very slow to integrate. Any others are marked as still changing if their deposit varied by over 5% plus 0.005 atoms a nm² in the last 30, unless they swing. A swing's mean can depend on the time steps. The metal and each calculated compound of the film's two elements can grow, with no barrier to nucleation or to mixing, though a bare metal atom reaches a compound only through its pure solid, and one atomic layer of the earlier film can react in each cycle, or in the whole of a reactant's run by itself. Many windows rest on that depth. Si or B that nothing takes up stays adsorbed, so its dose limits itself by assumption. Bare foreign adatoms that are under 1e-20 a site name no solid, unless the face also holds islands of them, or bare carbon chains.", "crowding": "A fragment's binding weakens as in DFT's layers of it, or of one with the same two or more atoms other than H, and steeply beyond the densest, which a small cell can make too sharp for a large ligand. Any other, and NH3, is raised by the layer's spreading pressure times its van der Waals footprint, and if it's volatile by at most its binding. Any attraction in DFT's layers is left out, unless single atoms gather into islands. A gas with a calculated vapour pressure counts as volatile above 1e-4 Pa, a sharp switch that can itself start or stop the growth. Only this cycle's own layers lend their curves, so another cycle on this face may crowd the same fragment differently. A molecule that may lie on top of the layer takes almost no room, so one that evaporates slowly can pile up past a layer. A metal complex's saddle is raised as its reactants are, and any other by the mean of its two sides. There are no hydrogen bonds between unlike species, so NH3 and H2O are hindered too much. In 5678 of our rev-vdW-DF2 calculations of a fragment or a saddle in a layer of another, made after this rule was chosen, the mean rise was 0.52 eV, and 0.80 eV by this rule, whose mean error was 0.50 eV (77% of the rises' mean size). 40% of those layers were of O, CO, Cl or F, and 75% on pure metals. A full layer can jam, since a step's products need their whole size in it, which can give a false lack of growth. Growth can be very sensitive to those sizes: making one residue 7% smaller cut one cycle's a hundredfold, and giving fragments that differ only in H their own sizes, in place of one, moved some onsets by over 200 K, in several functionals alike. The model also assumes that H crowds only H, that bare metal atoms crowd only each other, that a co-reactant's own O, N, halogen, Si, B, Al or Zn species crowd only each other (but for O beside a halide or oxide precursor), and that all the rest crowd each other. In DFT's layers those groups do crowd each other. The assumption stands in for a real layer's defects and for reactions on top of it, so the groups' amounts can add up to more than a real face holds. One further run has a single group."}, "checks_against_measurements": ["This model missed our pass mark against published processes (70% of each outcome right, and temperatures within 50 K, better than guessing their median and 75% in order). So did an earlier version, whose cases guided its changes. It ran at its own doses, on flat faces, and is fitted to no case, but wasn't built blind to any. Growth counted, self-limited or not, at any temperature that the paper tried, unless one foreign solid stayed favoured. The figures are rev-vdW-DF2's. Its new cases are too few for a pass. Of 6 processes that grew the metal, it grew it in 3, but all of those are just old cases with one more dose. In 6 that grew an oxide or a nitride, it grew no metal, but nothing else either. For 7 precursors, its temperatures of decomposition were a mean 219 K from the published ones (42% of the absolute temperature; +162 K with its sign), or 120 K (23%; +40 K) if their carbon can become graphite, against 85 K for guessing their median. Many of the published ones are only upper bounds, and one is disputed. On the old cases, which are no test of the changes, it grew the metal in 19 of the 24 that did (RPBE in 4, and rev-vdW-DF2 in 2 if every adsorbate crowds every other), and wrongly in 3 of the 11 that didn't. It was off by 78 K (16%; +58 K) in 18 lowest reported temperatures of growth, against 47 K for guessing, and by 267 K (50%; +255 K) in 8 of decomposition, or 126 K (24%; +37 K) with graphite, against 86 K. Temperatures outside 50 to 650 °C count as those ends, and without graphite 9 of the 15 precursors didn't decompose below 650 °C. Most of the processes that grew the metal burn the ligands of Ru, Rh or Ir, and none confirms the model's growth from a chloride, or of a silicide or an aluminide.", "Against the tabulated enthalpies of 26 whole reactions of 12 precursors (halides, carbonyls and RuO₄), for each molecule of precursor, the mean absolute error was 1.57 eV (47% of the mean size) in rev-vdW-DF2, 1.59 (47%) in r²SCAN+rVV10, 1.94 (57%) in optB88-vdW and 1.76 (52%) in RPBE. Every one was too far uphill in every method, so the methods' spread doesn't show this error. VASP repeated three of them in all but RPBE, and was a further 0.05 to 0.36 eV uphill (2% to 13% of the error). In rev-vdW-DF2, 93 differences between them of over 0.3 eV (5.1 on average) were 15% off, and 95% had the right sign. So rev-vdW-DF2 missed our pass mark (0.5 eV and 15%). For 3 that burn two precursors' ligands, the mean absolute error was 5.53 eV (8.9% of the mean size) in rev-vdW-DF2, 4.46 (7.1%) in r²SCAN+rVV10, 5.67 (9.1%) in optB88-vdW and 4.88 (7.8%) in RPBE. So rev-vdW-DF2 missed our pass mark (the same).", "Against 15 barriers of small molecules on Ru, Rh, Ir and NiAl, derived from measurements (three are those of functionals that match molecular beams, one of them RPBE), the mean absolute error was 0.41 eV (46% of the mean size) in rev-vdW-DF2, 0.50 (55%) in r²SCAN+rVV10, 0.35 (39%) in optB88-vdW and 0.16 (18%) in RPBE. On average rev-vdW-DF2 put the 7 from the gas 0.56 eV (77%) too low, the 5 splittings on the surface 0.29 eV (31%) too low and the 3 recombinations 0.28 eV (22%) too high. In rev-vdW-DF2, 29 differences between them of over 0.2 eV (0.87 on average) were 58% off, and 86% had the right sign. So rev-vdW-DF2 missed our pass mark (0.2 eV and 25%, with differences under 50% off and 85% right in sign). RPBE met it. Trends between faces are barely tested. No measured case had a halogen, a precursor or a large ligand, or was on Mo or a silicide.", "Against 9 binding energies of H, O and small molecules on Ru, Rh and Ir, derived from measurements, the mean absolute error was 0.33 eV (29% of the mean size) in rev-vdW-DF2, 0.49 (43%) in r²SCAN+rVV10, 0.33 (29%) in optB88-vdW and 0.29 (25%) in RPBE. In rev-vdW-DF2, all of them were too strong. RPBE's error is mostly that of NH₃ and two alkanes, which it binds too weakly or not at all. In rev-vdW-DF2, 7 differences between them of over 0.2 eV (0.61 on average) were 25% off, and 100% had the right sign. So rev-vdW-DF2 missed our pass mark (0.2 eV and 25%, with differences under 50% off and 85% right in sign). Trends between faces are barely tested. No measured case had a halogen, a precursor or a large ligand, or was on Mo or a compound."], "this_network": {"fragments": 46, "steps": {"with a saddle": 61, "with no saddle on their lowest proposed path": 6, "with an estimated top": 3, "dropped, since a fragment of theirs falls apart by itself": 2}, "layers": 9}, "how_steps_are_given": "Each functional's list is the reaction energy and the barrier (electronic, in eV), and log10 of the rate constant per second at 200, 300 and 400 °C. All are for the bare face, and count from reactants that lie apart, so crowding changes them. A rate is the constant times each reactant's coverage, and a landing's is for one site at its dose's pressure. The bonds and the prefactor are rev-vdW-DF2's, and the prefactor goes with the electronic barrier at 300 °C. The lists of fastest steps rank only scissions, chosen transfers and desorption, and not additions or most other reverse steps, which may be faster.", "cycle": {"simulation": "rev-vdW-DF2's at 550 °C", "outcome": "self-limited growth, with solid SiO2 favoured", "its mean cycle's balance for each W atom, to two figures, without traces but with side reactions, which an endless supply of gas can make huge": "2 WOF4(g) + 5.4 SiH4(g) → WSi2(s) + 0.96 WOF3(g) + 2.5 SiF2(g) + 0.95 SiO(g) + 11 H2(g) + 0.051 H2O(g)", "route": "One closed route along that cycle's net flows, for one unit of WSi2. Others run beside it, so its net reaction needn't be the balance. On balance this route takes up no H2.", "net": {"reaction": "WOF4(g) + 5 SiH4(g) → WSi2(s) + 2 SiF2(g) + SiO(g) + 10 H2(g)", "electronic energy, and free energy at 200, 300 and 400 °C with each gas at 1 bar, in eV": {"rev-vdW-DF2": [-0.16, -4.53, -5.36, -6.2], "r²SCAN+rVV10": [0.77, -3.6, -4.42, -5.27], "optB88-vdW": [0.42, -3.96, -4.78, -5.62], "RPBE": [0.73, -3.64, -4.46, -5.31]}, "agreement": "The functionals agree on the sign at 300 °C, where they differ by up to 0.94 eV, or 20% of its mean size.", "by_other_methods": {"about": "Enthalpy at 298 K, partly from measurement. The gases and the solid's free atoms are in each method, in Gaussians, with rev-vdW-DF2's vibrations. The atoms condense by their elements' measured enthalpies of sublimation (CRC Handbook, 2000), and a compound forms from its elements in rev-vdW-DF2. It has no spin–orbit coupling, whose lowering of a heavy atom would put deposition further downhill. No rate or simulation uses it. Against the tabulated enthalpies of 12 reductions of gaseous halides and oxides by H₂, the mean absolute error was 0.46 eV (20% of the mean size) in ωB97M-V, 0.55 (23%) in ωB97M(2) and 0.35 (15%) in CCSD(T). So ωB97M-V missed our pass mark (0.5 eV and 15%). On the 26 reactions by which the slabs' methods were checked, the mean absolute error was 0.72 eV (21% of the mean size) in ωB97M-V, 0.85 (25%) in ωB97M(2) and 0.32 (9.4%) in CCSD(T). On the 3 that burn ligands, the mean absolute error was 1.68 eV (2.7% of the mean size) in ωB97M-V, 1.68 (2.7%) in ωB97M(2) and 0.32 (2.1%) in CCSD(T) (on the 1 that gave a value). No scored case had Rh or Ir.", "enthalpy_at_25_°C_eV": {"CCSD(T)": -0.99, "ωB97M-V": -1.17, "ωB97M(2)": -0.45}}}, "doses": [{"dose": "WOF4", "sum": "WOF4(g) + 4 Si* → WSi2(s) + 2 SiF2(g) + O*", "steps": [{"step": "WOF4(g) → WOF4*", "rev-vdW-DF2": [-0.56, 0.0, 3.7, 3.6, 3.6], "r²SCAN+rVV10": [-0.63, 0.0, 3.7, 3.6, 3.6], "optB88-vdW": [-0.69, 0.0, 3.7, 3.6, 3.6], "RPBE": [-0.02, 0.0, 0.0, 0.2, 0.4]}, {"step": "WOF4* + Si* → WOF3* + SiF*", "rev-vdW-DF2": [-1.77, 0.39, 8.5, 9.2, 9.7], "r²SCAN+rVV10": [-2.19, 0.46, 7.7, 8.5, 9.1], "optB88-vdW": [-1.68, 0.36, 8.8, 9.5, 9.9], "RPBE": [-1.2, 0.57, 6.6, 7.6, 8.4], "bonds_at_the_saddle": "W–F 2.06 Å, F–Si 2.01 Å", "log10_prefactor": 12.6}, {"step": "WOF3* → WOF2* + F*", "note": "Its lowest proposed path had no saddle. Any further barrier is the height of a pose on that path over the lowest one.", "rev-vdW-DF2": [-0.48, 0.0, 13.0, 13.1, 13.1], "r²SCAN+rVV10": [-0.62, 0.0, 13.0, 13.1, 13.1], "optB88-vdW": [-0.42, 0.0, 13.0, 13.1, 13.1], "RPBE": [-0.44, 0.0, 13.0, 13.1, 13.1], "log10_prefactor": 13.1}, {"step": "WOF2* → WOF* + F*", "note": "Its lowest proposed path had no saddle. Any further barrier is the height of a pose on that path over the lowest one.", "rev-vdW-DF2": [-1.59, 0.0, 13.0, 13.1, 13.1], "r²SCAN+rVV10": [-1.69, 0.0, 13.0, 13.1, 13.1], "optB88-vdW": [-1.56, 0.0, 13.0, 13.1, 13.1], "RPBE": [-1.82, 0.0, 13.0, 13.1, 13.1], "log10_prefactor": 13.1}, {"step": "WOF* → WO* + F*", "rev-vdW-DF2": [-0.36, 0.89, 3.3, 4.9, 6.1], "r²SCAN+rVV10": [-0.3, 0.94, 2.8, 4.5, 5.7], "optB88-vdW": [-0.35, 0.9, 3.2, 4.8, 6.0], "RPBE": [-0.55, 0.95, 2.7, 4.4, 5.7], "bonds_at_the_saddle": "W–F 2.12 Å", "log10_prefactor": 12.8}, {"step": "WO* → W(s) + O*, as at a kink, with no saddle by assumption", "reaction_energy_eV": {"rev-vdW-DF2": -0.54, "r²SCAN+rVV10": -0.7, "optB88-vdW": -0.56, "RPBE": -0.1}}, {"step": "Si* + F* → SiF*", "rev-vdW-DF2": [0.64, 1.33, -1.2, 1.3, 3.0], "r²SCAN+rVV10": [0.6, 1.56, -3.6, -0.7, 1.3], "optB88-vdW": [0.65, 1.32, -1.2, 1.3, 3.0], "RPBE": [0.67, 1.4, -2.0, 0.6, 2.4], "bonds_at_the_saddle": "F–Si 1.79 Å", "log10_prefactor": 12.9}, {"step": "SiF* + F* → SiF2*", "times": "2", "rev-vdW-DF2": [0.1, 0.81, 3.7, 5.2, 6.3], "r²SCAN+rVV10": [0.14, 0.86, 3.1, 4.7, 5.8], "optB88-vdW": [0.0, 0.8, 3.8, 5.3, 6.3], "RPBE": [0.16, 0.96, 2.0, 3.8, 5.1], "bonds_at_the_saddle": "Si–F 1.72 Å", "log10_prefactor": 12.3}, {"step": "SiF2* → SiF2(g)", "times": "2", "rev-vdW-DF2": [1.85, 1.85, -1.7, 1.5, 3.8], "r²SCAN+rVV10": [2.33, 2.33, -6.8, -2.7, 0.2], "optB88-vdW": [1.83, 1.83, -1.4, 1.8, 4.0], "RPBE": [1.39, 1.39, 3.2, 5.6, 7.2], "log10_prefactor": 17.8}, {"step": "1/2 W(s) + Si* → 1/2 WSi2(s)", "times": "2", "reaction_energy_eV": {"rev-vdW-DF2": -0.52, "r²SCAN+rVV10": -0.62, "optB88-vdW": -0.48, "RPBE": -0.51}}]}, {"dose": "SiH4", "sum": "5 SiH4(g) + O* → SiO(g) + 10 H2(g) + 4 Si*", "steps": [{"step": "SiH4(g) → SiH4*", "times": "5", "rev-vdW-DF2": [-0.23, 0.0, 5.2, 5.1, 5.1], "r²SCAN+rVV10": [-0.23, 0.0, 5.2, 5.1, 5.1], "optB88-vdW": [-0.28, 0.0, 5.2, 5.1, 5.1], "RPBE": [0.1, 0.1, 3.1, 3.6, 3.9]}, {"step": "SiH4* → SiH3* + H*", "times": "5", "rev-vdW-DF2": [-1.17, 0.45, 6.5, 7.3, 7.8], "r²SCAN+rVV10": [-1.36, 0.38, 7.4, 8.0, 8.4], "optB88-vdW": [-1.15, 0.55, 5.5, 6.4, 7.1], "RPBE": [-1.18, 0.59, 5.0, 6.1, 6.8], "bonds_at_the_saddle": "Si–H 1.80 Å", "log10_prefactor": 11.3}, {"step": "SiH3* → SiH2* + H*", "times": "5", "note": "Its lowest proposed path had no saddle. Any further barrier is the height of a pose on that path over the lowest one.", "rev-vdW-DF2": [-0.42, 9.0, 9.4, 9.7], "r²SCAN+rVV10": [-0.56, 0.19, 9.8, 10.0, 10.2], "optB88-vdW": [-0.34, 0.38, 7.6, 8.3, 8.7], "RPBE": [0.48, 6.6, 7.5, 8.0], "log10_prefactor": 11.7}, {"step": "SiH2* → SiH* + H*", "times": "5", "rev-vdW-DF2": [-0.21, 0.56, 7.1, 8.1, 8.8], "r²SCAN+rVV10": [-0.27, 0.63, 6.3, 7.4, 8.2], "optB88-vdW": [-0.2, 0.6, 6.6, 7.7, 8.4], "RPBE": [-0.22, 0.63, 6.4, 7.5, 8.2], "bonds_at_the_saddle": "Si–H 2.01 Å", "log10_prefactor": 13.0}, {"step": "SiH* → Si* + H*", "times": "5", "rev-vdW-DF2": [-0.42, 0.31, 10.1, 10.7, 11.0], "r²SCAN+rVV10": [-0.38, 0.47, 8.4, 9.3, 9.8], "optB88-vdW": [-0.35, 0.35, 9.7, 10.3, 10.7], "RPBE": [-0.48, 0.28, 10.4, 10.9, 11.2], "bonds_at_the_saddle": "Si–H 2.09 Å", "log10_prefactor": 13.4}, {"step": "Si* + O* → SiO*", "rev-vdW-DF2": [-0.03, 0.36, 9.0, 9.6, 10.1], "r²SCAN+rVV10": [0.07, 0.41, 8.4, 9.2, 9.7], "optB88-vdW": [-0.04, 0.38, 8.8, 9.5, 10.0], "RPBE": [-0.12, 0.35, 9.1, 9.7, 10.2], "bonds_at_the_saddle": "O–Si 2.49 Å", "log10_prefactor": 12.8}, {"step": "SiO* → SiO(g)", "rev-vdW-DF2": [2.45, 2.45, -9.0, -4.6, -1.5], "r²SCAN+rVV10": [2.81, 2.81, -12.9, -7.8, -4.3], "optB88-vdW": [2.32, 2.32, -7.6, -3.5, -0.6], "RPBE": [1.97, 1.97, -3.9, -0.4, 2.0], "log10_prefactor": 16.9}, {"step": "2 H* → H2*", "times": "10", "rev-vdW-DF2": [1.08, 1.73, -4.5, -1.4, 0.8], "r²SCAN+rVV10": [1.31, 1.92, -6.5, -3.0, -0.6], "optB88-vdW": [1.08, 1.8, -5.2, -2.0, 0.3], "RPBE": [1.06, 1.8, -5.1, -1.9, 0.3], "bonds_at_the_saddle": "H–H 0.95 Å", "log10_prefactor": 13.8}, {"step": "H2* → H2(g)", "times": "10", "rev-vdW-DF2": [0.06, 0.06, 11.3, 11.2, 11.2], "r²SCAN+rVV10": [0.06, 0.06, 11.4, 11.3, 11.2], "optB88-vdW": [0.08, 0.08, 11.1, 11.1, 11.1], "RPBE": [-0.02, 0.0, 12.2, 12.0, 11.8], "log10_prefactor": 11.8}]}]}, "competing_reactions": {"fastest_steps_of_each_reactant_and_ligand": {"WOF4*": [{"step": "WOF4* → WOF3* + F*", "rev-vdW-DF2": [-2.41, 0.03, 12.1, 12.1, 12.1], "r²SCAN+rVV10": [-2.79, 0.0, 13.0, 13.1, 13.1], "optB88-vdW": [-2.33, 0.07, 11.7, 11.7, 11.8], "RPBE": [-1.87, 0.45, 7.6, 8.4, 9.0], "bonds_at_the_saddle": "W–F 2.22 Å", "log10_prefactor": 12.3}, {"step": "WOF4* → WOF4(g)", "rev-vdW-DF2": [0.56, 0.56, 10.9, 11.7, 12.3], "r²SCAN+rVV10": [0.63, 0.63, 10.1, 11.1, 11.7], "optB88-vdW": [0.69, 0.69, 9.4, 10.5, 11.3], "RPBE": [0.02, 0.02, 13.0, 13.1, 13.1], "log10_prefactor": 16.6}, {"step": "WOF4* + Si* → WOF3* + SiF*", "values": "as above"}], "SiH4*": [{"step": "SiH4* → SiH4(g)", "rev-vdW-DF2": [0.23, 0.23, 11.5, 11.7, 11.8], "r²SCAN+rVV10": [0.23, 0.23, 11.5, 11.7, 11.8], "optB88-vdW": [0.28, 0.28, 11.0, 11.3, 11.5], "RPBE": [-0.1, 0.0, 13.0, 13.1, 13.1], "log10_prefactor": 13.7}, {"step": "SiH4* → SiH3* + H*", "values": "as above"}, {"step": "SiH4* + F* → SiH3* + HF*", "rev-vdW-DF2": [0.91, 1.96, -8.6, -5.1, -2.6], "r²SCAN+rVV10": [0.95, 2.05, -9.5, -5.9, -3.3], "optB88-vdW": [1.0, 2.08, -9.9, -6.2, -3.6], "RPBE": [0.84, 2.08, -9.9, -6.2, -3.6], "bonds_at_the_saddle": "Si–H 1.87 Å, H–F 1.26 Å", "log10_prefactor": 12.1}], "H2*": [{"step": "H2* → H2(g)", "values": "as above"}, {"step": "H2* → 2 H*", "rev-vdW-DF2": [-1.08, 0.65, 3.4, 4.4, 5.1], "r²SCAN+rVV10": [-1.31, 0.6, 3.8, 4.8, 5.4], "optB88-vdW": [-1.08, 0.72, 2.7, 3.8, 4.6], "RPBE": [-1.06, 0.73, 2.5, 3.7, 4.5], "bonds_at_the_saddle": "H–H 0.95 Å", "log10_prefactor": 10.1}, {"step": "H2* + O* → OH* + H*", "rev-vdW-DF2": [-0.95, 0.72, 2.0, 3.2, 4.1], "r²SCAN+rVV10": [-1.1, 0.71, 2.1, 3.3, 4.2], "optB88-vdW": [-0.89, 0.81, 1.1, 2.5, 3.5], "RPBE": [-1.13, 0.83, 0.9, 2.3, 3.3], "bonds_at_the_saddle": "H–H 0.95 Å, H–O 1.34 Å", "log10_prefactor": 9.6}]}, "the_precursor_alone": {"about": "One dose and purge of the precursor on the clean face at 400 °C, in rev-vdW-DF2's simulation.", "gases_given_off_less_taken_up_per_nm2": {"SiF2(g)": 8.9, "WOF4(g)": -7.3, "SiF4(g)": 1.1, "WO2F2(g)": 0.018}, "left_on_each_nm2": {"O*": 7.3, "F*": 7.0}, "one_of_its_routes": "WOF4(g) → W(s) + 4 F* + O*", "steps": [{"step": "WOF4(g) → WOF4*", "values": "as above"}, {"step": "WOF4* → WOF3* + F*", "values": "as above"}, {"step": "WOF3* → WOF2* + F*", "values": "as above"}, {"step": "WOF2* → WOF* + F*", "values": "as above"}, {"step": "WOF* → WO* + F*", "values": "as above"}, {"step": "WO* → W(s) + O*, as at a kink, with no saddle by assumption", "values": "as above"}]}, "by_thermodynamics": {"about": "Each reactant's most favourable overall reaction by itself or with the film, whatever its rate, among the calculated solids and this network's gases, by rev-vdW-DF2's free energy at 300 °C.", "WOF4": {"reaction": "3/4 WSi2(s) + WOF4(g) → 1/2 SiO2(s) + 7/4 W(s) + SiF4(g)", "electronic energy, and free energy at 200, 300 and 400 °C with each gas at 1 bar, in eV": {"rev-vdW-DF2": [-4.08, -3.86, -3.82, -3.79], "r²SCAN+rVV10": [-4.62, -4.4, -4.36, -4.33], "optB88-vdW": [-4.31, -4.08, -4.05, -4.01], "RPBE": [-3.41, -3.19, -3.15, -3.12]}, "agreement": "The functionals agree on the sign at 300 °C, where they differ by up to 1.21 eV, or 31% of its mean size."}, "SiH4": {"reaction": "SiH4(g) → Si(s) + 2 H2(g)", "electronic energy, and free energy at 200, 300 and 400 °C with each gas at 1 bar, in eV": {"rev-vdW-DF2": [-0.24, -0.74, -0.84, -0.94], "r²SCAN+rVV10": [-0.18, -0.69, -0.78, -0.88], "optB88-vdW": [-0.2, -0.7, -0.8, -0.9], "RPBE": [0.0, -0.51, -0.6, -0.7]}, "agreement": "The functionals agree on the sign at 300 °C, where they differ by up to 0.24 eV, or 32% of its mean size."}, "H2": "none"}, "decomposition_in_the_gas": {"method": "Single points in Gaussian bases in our DFT code, on PBE0-D3(BJ) structures, for the single steps that a search with the learned potential OrbMol-v2 found likeliest. Saddles have transition-state theory's rates, and bonds that break without one a ceiling, from rejoining at every collision. The rates are for 10 Pa of the vapour in 100 Pa of N2, and are forward ones alone, so less is lost where the products rejoin. Surfaces, chains and routes of several steps aren't counted, and can be far faster. Against 5 measured rates of silanes' and aluminium alkyls' eliminations at high pressure, the rates were off by a mean factor of 18.1 in ωB97M-V, 19.8 in PBE0-D3(BJ) and 86.0 in r²SCAN-D4. As free-energy barriers, in ωB97M-V, 8 differences between them of over 0.2 eV (0.68 on average) were 29% off, and 100% had the right sign. So ωB97M-V missed our pass mark (tenfold, with differences under 50% off and 85% right in sign). No transition metal's rate was checked, nor the slowing at low pressure. These rates aren't in the simulation.", "WOF4": {"fastest_at_400_°C": "WOF4 → WOF3 + F", "log10 of a ceiling on the calculated channels' forward rate per second at 200, 300 and 400 °C": {"ωB97M-V": [-39.7, -29.6, -22.5], "PBE0-D3(BJ)": [-39.5, -29.4, -22.4], "r²SCAN-D4": [-42.5, -31.9, -24.5], "ωB97M(2)": [-40.7, -30.4, -23.2], "CCSD(T)": [-40.8, -30.5, -23.3]}}, "SiH4": {"fastest_at_400_°C": "SiH4 → SiH2 + H2", "doubts": ["This molecule is one of the check's. At 837 °C and high pressure, ωB97M-V's rate for single molecules is 7.4 times too slow."], "log10 of the calculated channels' forward rate per second at 200, 300 and 400 °C": {"ωB97M-V": [-13.9, -9.4, -6.3], "PBE0-D3(BJ)": [-14.8, -10.2, -6.9], "r²SCAN-D4": [-15.2, -10.5, -7.2], "ωB97M(2)": [-14.9, -10.2, -7.0], "CCSD(T)": [-14.4, -9.8, -6.7]}}, "H2": {"fastest_at_400_°C": "H2 → 2 H", "log10 of a ceiling on the calculated channels' forward rate per second at 200, 300 and 400 °C": {"ωB97M-V": [-39.8, -31.6, -25.8], "PBE0-D3(BJ)": [-38.0, -30.1, -24.5], "r²SCAN-D4": [-39.4, -31.3, -25.6], "ωB97M(2)": [-39.8, -31.6, -25.8], "CCSD(T)": [-40.2, -31.9, -26.1]}}}}, "simulated_growth": {"about": "Simulated every 25 °C. Growth is the metal's atoms a nm² in the last cycle, and counts from 0.15. It's unlimited, as in chemical vapour deposition, if it's over 30 or if a dose of the precursor by itself still deposits over a quarter as much after 200 to 1,900 s of it, on the shared steps, which lack any traps or routes that this cycle's add. That deposit may then still be changing, by tenfold or more. What one reactant deposits otherwise is named at about that share, and etching is a net loss of the metal. Such rates assume an endless supply of gas. Self-limited growth needn't be saturated, since the cycle may clear the residues that stop a reactant by itself. A window is where growth is self-limited, the metal's share of the deposit is within 9 at.% of the film's, the precursor doesn't go on depositing with its residues, and no foreign solid is named. One is named only if it's favoured at the end of every dose (in unlimited growth, of the precursor's), among the elements and the incomplete set of compounds, nearly all binary, that were calculated. The face also has to hold over one atom a nm² of each of its foreign elements, even if only in whole ligands, so a solid may be favoured within a window too. Of several, the one that gains most for each of its atoms is named, though another may be more stable. Where the cycles swing, and no solid passes that test in all of them, one that passes it in over half of them is named. All four functionals put every checked deposition from a halide, a carbonyl or RuO4 too far uphill, by about half of its enthalpy's mean size, so a lack of growth, or etching, may be false even where they agree.", "doubt": "SiO leaves as fast as its vapour pressure in the model allows at 550 to 600 °C in rev-vdW-DF2; 550 to 650 °C in optB88-vdW. That rate is an upper bound, and the pressure can be several powers of ten off, so any etching, onset or end of growth there is unsure. Near or below the simulated amounts of F*, O* and Si*, DFT's layers rebuild the face or react, so their saturation is unsure, and a real face may go on reacting.", "rev-vdW-DF2": {"°C": [100, 150, 200, 250, 300, 350, 400], "W in a cycle": [0, 0.021, 0.026, 0, 0, 0, 0], "Si in a cycle": [0, -0.03, 0, 0, 0, 0, 0], "W from the precursor alone": [0, 0, 0.027, 0.0083, 0, 0, 0], "still_changing_in_the_last_cycle": "200 to 250 °C", "earlier_cycles_that_did_grow_where_the_last_doesn't,_if_ten_or_more": {"175 °C": 10, "200 °C": 14, "225 °C": 14, "250 °C": 31, "275 °C": 17, "300 °C": 12, "325 °C": 11}, "where_the_layer_swings_from_cycle_to_cycle_so_that_the_last_ones'_mean_is_given": "525 to 575 °C", "at_400_°C_where_the_cycles_give_no_growth": {"left_on_each_nm2": {"O*": 16, "Si*": 6.3, "SiO*": 3.5, "H*": 0.21}}}, "r²SCAN+rVV10": {"outcomes": {"50 to 650 °C": "no growth of WSi2, with solid SiO2 favoured"}, "°C": [100, 150, 200, 250, 300, 350, 400], "W in a cycle": [0, 0, 0.017, 0.021, 0, 0, 0], "Si in a cycle": [0, 0, -0.0091, 0.043, 0, 0, 0], "W from the precursor alone": [0, 0, 0.01, 0.027, 0, 0, 0], "still_changing_in_the_last_cycle": "200 and 250 to 275 °C", "earlier_cycles_that_did_grow_where_the_last_doesn't,_if_ten_or_more": {"225 °C": 24, "250 °C": 14, "275 °C": 20, "300 °C": 34, "325 °C": 20, "350 °C": 11}, "where_the_layer_swings_from_cycle_to_cycle_so_that_the_last_ones'_mean_is_given": "575 °C", "at_400_°C_where_the_cycles_give_no_growth": {"left_on_each_nm2": {"O*": 16, "SiO*": 5.1, "Si*": 2.0, "H*": 1.1}}}, "optB88-vdW": {"°C": [100, 150, 200, 250, 300, 350, 400], "W in a cycle": [0, 0.016, 0.017, 0, 0, 0, 0], "Si in a cycle": [0, -0.022, 0, 0, 0, 0, 0], "W from the precursor alone": [0, 0, 0, 0.0093, 0, 0, 0], "still_changing_in_the_last_cycle": "50, 150 to 175 and 225 to 250 °C", "earlier_cycles_that_did_grow_where_the_last_doesn't,_if_ten_or_more": {"50 °C": 14, "100 °C": 11, "200 °C": 15, "250 °C": 40, "275 °C": 21, "300 °C": 15, "325 °C": 12}, "where_the_layer_swings_from_cycle_to_cycle_so_that_the_last_ones'_mean_is_given": "525 to 575 and 650 °C", "at_200_°C_where_the_cycles_give_no_growth": {"left_on_each_nm2": {"O*": 12, "SiF3*": 4.9, "H*": 4.5, "F*": 1.8}, "most_limiting_step": "The face is still slowly filling with O, of which the doses remove less than they bring."}}, "RPBE": {"outcomes": {"50 to 650 °C": "no growth of WSi2"}, "°C": [100, 150, 200, 250, 300, 350, 400], "W in a cycle": [0, 0, 0, 0, 0, 0, 0.0056], "Si in a cycle": [0, 0, 0, 0, 0, 0.005, 0.011], "W from the precursor alone": [0, 0, 0, 0, 0, 0, 0], "at_400_°C_where_the_cycles_give_no_growth": {"left_on_each_nm2": {"Si*": 4.9, "H*": 0.42, "F*": 0.15}, "most_limiting_step": "WOF4* → WOF3* + F*, in the dose and purge of WOF4. Its barrier on the bare face is 0.45 eV. Made ten times faster both ways, it raises the growth a few cycles later from 0.0056 to 0.049, the most of 16 tried that pile up no residue. Over the last 20 of 200 more cycles the mean growth is 0.049 with that haste, and 0.0056 without."}}, "rev-vdW-DF2, if every adsorbate crowds every other": {"50 to 350 °C": "no growth of WSi2, with solid SiO2 favoured", "375 to 650 °C": "no growth of WSi2"}, "rev-vdW-DF2, if a metal atom can join or leave the film with one halogen, as at a kink": {"50 to 525 °C": "no growth of WSi2, with solid SiO2 favoured", "550 to 600 °C": "self-limited growth, with solid SiO2 favoured", "625 to 650 °C": "self-limited growth; a dose converts or removes nearly all of the main solid within reach, so the amounts may depend on that assumed depth"}}, "one_simulated_cycle": {"about": "The mean of the last 41 of the 100 cycles, which swing, of rev-vdW-DF2's simulation at 550 °C, on each nm². Only the largest amounts are given.", "doses": [{"dose": "WOF4", "gases_given_off_less_taken_up": {"SiF2(g)": 0.52, "WOF4(g)": -0.41, "WOF3(g)": 0.2, "SiO(g)": 0.038}, "left_after_its_purge": {"O*": 15, "Si*": 9.9, "SiO*": 1.8}, "change_in_solids": {"WSi2(s)": 0.21}}, {"dose": "SiH4", "gases_given_off_less_taken_up": {"H2(g)": 2.3, "SiH4(g)": -1.1, "SiO(g)": 0.081}, "left_after_its_purge": {"O*": 15, "Si*": 11, "SiO*": 1.4}, "change_in_solids": {}}, {"dose": "H2", "gases_given_off_less_taken_up": {"SiO(g)": 0.081, "H2(g)": -0.011, "H2O(g)": 0.011}, "left_after_its_purge": {"O*": 15, "Si*": 11, "SiO*": 1.4}, "change_in_solids": {}}]}, "simulated_window_up_to_400_°C": {"rev-vdW-DF2": "none", "r²SCAN+rVV10": "none", "optB88-vdW": "none", "RPBE": "none", "agreement": "No functional has one.", "rev-vdW-DF2, if every adsorbate crowds every other": "none", "rev-vdW-DF2, if a metal atom can join or leave the film with one halogen, as at a kink": "none", "self-limited growth, without the window's other conditions": {"rev-vdW-DF2": "none", "r²SCAN+rVV10": "none", "optB88-vdW": "225 °C", "RPBE": "none"}}}